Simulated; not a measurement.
{"formula": "RbCe2Se6", "space_group": "Immm", "property": "electric field gradients and quadrupole couplings", "method": {"name": "r²SCAN+rVV10", "program": "dft", "known_error": "In our tests on 74 crystals, none a known magnet or with a U, 83 quadrupole couplings lay typically 10% from the measured ones, but small ones can be far off, and in four salts with nearly degenerate d orbitals Fe's Mössbauer splittings were mostly 1.6 to 3 times too large."}, "notes": ["The gradients are for atoms at rest. Vzz is the tensor's principal value of largest size. A coupling is the size of eQVzz/h, for the isotope's tabulated quadrupole moment Q (Stone, IAEA, INDC(NDS)-0833, 2021). A site's number counts its element's sites in the structure's order.", "Spin–orbit coupling is left out, which can move the gradients at and beside Ce. In our tests it moved some heavy elements' by next to nothing, and Bi's in Bi₂Se₃ by over half.", "The gradients are those of the magnetic state, whose order, uneven filling of the orbitals or slight distortion can give a site a gradient or an asymmetry that the structure's symmetry forbids. Where it makes a site's atoms differ, the largest is given. An NQR line leaves out the hyperfine field of that order, which would split it.", "The remaining notes are on the crystal's structure and ground state.", "r²SCAN leaves the 4f electron of trivalent Ce at the Fermi level, which can make an insulator a metal. A partly filled 4f shell has several states in r²SCAN, and a calculation can end in one that is up to 0.1 eV per atom above the lowest.", "r²SCAN+rVV10 can give a metal moments that are too large, or that the real one lacks, and can choose the wrong order."], "caution": "Some of these results are doubtful; see the notes after them.", "values": {"sites": {"Rb": {"Vzz_1e21_V_per_m2": -1.09, "asymmetry": 0.2, "Vzz_axis": "along c", "isotope": "87Rb", "quadrupole_coupling_size_MHz": 3.5, "highest_NQR_line_MHz": 1.76}, "Ce": {"Vzz_1e21_V_per_m2": null}, "Se1": {"Vzz_1e21_V_per_m2": -2.17, "asymmetry": 0.21}, "Se2": {"Vzz_1e21_V_per_m2": 55.0, "asymmetry": 0.04}}}, "structure": {"cell": {"a": 4.249, "b": 5.739, "c": 21.759}, "sites": [["Rb", "2a", 0, 0, 0], ["Ce", "4j", 0.5, 0, 0.3149], ["Se", "4i", 0, 0, 0.2226], ["Se", "8l", 0, 0.206, 0.3966]], "relaxed_in": "r²SCAN+rVV10", "starting_structure": "a calculated one, made by putting other elements into a structure from the Materials Project or the Crystallography Open Database and relaxing it with the learned potential PET-OMat"}, "ground_state": {"method": "r²SCAN+rVV10", "program": "dft", "energy_above_hull_meV_per_atom": 0, "magnetic_order": "antiferromagnetic", "kind_of_order_is_decided_in_this_method": false}, "notes_on_the_results": {"notes": ["In 10²¹ V/m², Vzz comes out as +4.05 (asymmetry 0.91) at Ce. That isn't given as a value, since the f shell may be partly filled, and this calculation can't be relied on for which of its orbitals are filled.", "At Se1 and Se2, a coarser mesh of k-points may change the gradient by up to a quarter, or by 0.04 × 10²¹ V/m² where it is small.", "Where the asymmetry is near 1, Vzz's sign and axis say little.", "The remaining notes are on the crystal's structure and ground state.", "The magnetic order is undecided, since the lowest states are too close to rank with confidence."]}, "run_times": {"this_property": ["r²SCAN+rVV10 single point with electric field gradients, 2 runs (18 atoms, spin-polarised): 59 s (196 k-points) and 75 s (352 k-points) on 16 vCPUs (AMD EPYC)."]}}